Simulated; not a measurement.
{"formula": "K4GeBr6", "space_group": "P4/mnc", "property": "relaxed structure and formation energy", "method": {"name": "r²SCAN+rVV10", "program": "dft"}, "notes": ["A learned potential took the relaxation's first steps, and DFT finished it. No distortion of lower symmetry was looked for, except any that an order of spins or orbitals brings, so the crystal may be unstable against one.", "The hull is built from a list of measured and predicted phases of these elements, in the same method. Most of those were relaxed by a learned potential and then loosely by DFT, which in a few left the potential's cell as it was.", "A label such as Br1 counts that element's sites, in the structure's order.", "The formation energy is relative to bcc K, diamond Ge and solid Br₂.", "Our list of phases has no other structure of this formula, so none was compared.", "The gap of a halide in r²SCAN+rVV10 is typically 25 to 35% too narrow, by our tests."], "values": {"formation_energy_eV_per_atom": -1.589, "energy_above_hull_meV_per_atom": 24, "cohesive_energy_eV_per_atom": 3.1, "band_gap_eV": 3.36, "gap_is_direct": false, "least_direct_gap_eV": 3.48, "density_g_per_cm3": 3.39, "volume_Å3_per_atom": 31.58, "magnetic_order": "none", "dimensions_of_bonding": 3, "is_polar": false, "nearest_neighbours_Å": {"Ge–Br": 2.76, "K–Br": 3.3}, "neighbours": {"K": "8 Br (4 at 3.30, 2 at 3.31 and 2 at 3.84 Å) [distorted KBr₈ triangular dodecahedron]", "Ge": "6 Br (2 at 2.76 and 4 at 2.87 Å) [GeBr₆ octahedron]", "Br1": "1 Ge at 2.76 Å and 4 K at 3.30 Å", "Br2": "1 Ge at 2.87 Å and 6 K (2 at 3.30, 2 at 3.31 and 2 at 3.84 Å)"}, "shortest_distances_of_other_pairs_Å": {"K–K": 3.97, "K–Ge": 3.99}, "lowest_mixture_of_other_formulas": [{"formula": "K3Ge2Br7", "space_group": "P2_1/c", "share_of_atoms": 0.545, "formation_energy_eV_per_atom": -1.308, "structure_is_by_analogy": true}, {"formula": "KBr", "space_group": "Fm-3m", "share_of_atoms": 0.455, "formation_energy_eV_per_atom": -1.979, "structure_is_from": "the Materials Project"}], "energy_above_that_mixture_meV_per_atom": 24}, "structure": {"cell": {"a": 8.699, "c": 9.18}, "sites": [["K", "8g", 0.1614, 0.6614, 0.25], ["Ge", "2a", 0, 0, 0], ["Br", "4e", 0, 0, 0.3002], ["Br", "8h", 0.1115, 0.3111, 0]], "relaxed_in": "r²SCAN+rVV10", "before_relaxation": {"source": "a calculated one from the Alexandria database", "space_group": "P4/mnc", "cell": {"a": 9.081, "c": 9.469}, "sites": [["K", "8g", 0.1762, 0.6762, 0.25], ["Ge", "2a", 0, 0, 0], ["Br", "4e", 0, 0, 0.2964], ["Br", "8h", 0.0919, 0.304, 0]]}}, "notes_on_the_results": {"notes": ["No moments survive from a start with parallel spins.", "The band gap is indirect, from A to a point near k = (0.27, 0, 0). The least direct gap lies at R. Here k is in the reciprocal axes of the conventional cell."], "on_the_method": {"known_error": "On compounds with a large volume per atom in our tests, it missed measured formation enthalpies by 0.06 eV per atom and volumes by 1.7% on average. Its competing phases and elements may have used any of our builds. Put on one zero, their energies agreed within 0.13 meV per atom in nine of ten, but about one magnetic run in fifty ended in another state."}}, "run_times": {"relaxation_and_ground_state": ["The learned potential PET-MAD, first guess at the structure, which DFT may not use (22 atoms): 13 s on 4 vCPUs (AMD EPYC).", "r²SCAN+rVV10 single point (22 atoms, 3×3×3 k-mesh, spin-polarised): 5 s on 16 vCPUs (AMD EPYC).", "r²SCAN+rVV10 single point (22 atoms, 54 k-points): 23 s on 4 vCPUs (Intel Xeon).", "r²SCAN+rVV10 relaxation (22 atoms, 3×3×3 k-mesh, 5 steps): 12 s on 16 vCPUs (Intel Xeon).", "r²SCAN+rVV10 single point with band energies, 2 runs (22 atoms, 3×3×3 k-mesh): 31 s (bands at 53 k-points) and 42 s (bands at 60 k-points) on 16 vCPUs (Intel Xeon).", "Together these used 26 vCPU-minutes."]}}